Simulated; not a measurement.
{"formula": "Ba2MgPt2Sn3", "space_group": "Cm", "property": "electric field gradients and quadrupole couplings", "method": {"name": "r²SCAN", "program": "dft", "known_error": "These runs use's own PAW data, which differ from the ground state's."}, "notes": ["The gradients are for atoms at rest. Vzz is the tensor's principal value of largest size. A coupling is the size of eQVzz/h, for the isotope's tabulated quadrupole moment Q (Stone, IAEA, INDC(NDS)-0833, 2021). A site's number counts its element's sites in the structure's order.", "Spin–orbit coupling is left out, which can move the gradients at and beside Pt and Sn. In our tests it moved some heavy elements' by next to nothing, and Bi's in Bi₂Se₃ by over half."], "caution": "Some of these results are doubtful; see the notes after them.", "structure": {"cell": {"a": 12.565, "b": 4.465, "c": 7.736, "beta": 90.05}, "sites": [["Ba", "2a", 0, 0, 0], ["Ba", "2a", 0.1053, 0, 0.5029], ["Mg", "2a", 0.3665, 0, 0.3083], ["Pt", "2a", 0.2757, 0, 0.9926], ["Pt", "2a", 0.834, 0, 0.5011], ["Sn", "2a", 0.3922, 0, 0.689], ["Sn", "2a", 0.7174, 0, 0.8039], ["Sn", "2a", 0.7187, 0, 0.1952]], "relaxed_in": "r²SCAN", "starting_structure": "a calculated one from the Open Quantum Materials Database"}, "values": {"sites": {"Ba1": {"Vzz_1e21_V_per_m2": 13.0, "asymmetry": 0.88, "isotope": "137Ba", "quadrupole_coupling_size_MHz": 74.0, "highest_NQR_line_MHz": 41.6}, "Ba2": {"Vzz_1e21_V_per_m2": -11.2, "asymmetry": 0.87, "isotope": "137Ba", "quadrupole_coupling_size_MHz": 63.9, "highest_NQR_line_MHz": 35.7}, "Mg": {"Vzz_1e21_V_per_m2": 2.71, "asymmetry": 0.19, "isotope": "25Mg", "quadrupole_coupling_size_MHz": 13.1, "highest_NQR_line_MHz": 3.89}, "Pt1": {"Vzz_1e21_V_per_m2": -9.8, "asymmetry": 0.9, "Vzz_axis": "along b"}, "Pt2": {"Vzz_1e21_V_per_m2": 9.6, "asymmetry": 0.37, "Vzz_axis": "at 71° to its shortest bond (to Mg)"}, "Sn1": {"Vzz_1e21_V_per_m2": -9.56, "asymmetry": 0.86}, "Sn2": {"Vzz_1e21_V_per_m2": 9.54, "asymmetry": 0.41}, "Sn3": {"Vzz_1e21_V_per_m2": -4.55, "asymmetry": 0.87}}}, "ground_state": {"method": "r²SCAN", "program": "dft", "energy_above_hull_meV_per_atom": 44, "magnetic_order": "none"}, "notes_on_the_results": {"notes": ["By Löwdin's projections in the DFT code, Pt1's d orbitals hold 9.12 electrons, and dxy + dx²−y² − (dxz + dyz)/2 − dz² is +0.07, with z along the axis of Vzz; Pt2's d orbitals hold 9.19 electrons, and dxy + dx²−y² − (dxz + dyz)/2 − dz² is −0.04, with z along the axis of Vzz. These counts move charge from anions to cations, so they compare only between sites with like neighbours, and to about 0.03 electron. A positive imbalance makes Vzz more positive, but uneven p orbitals, which aren't counted, often outweigh it.", "The gradient at Pt1 and Pt2 is what is left of large parts that cancel.", "At Ba1, Ba2, Mg, Sn1, Sn2 and Sn3, a coarser mesh of k-points may change the gradient by up to a quarter, or by 0.04 × 10²¹ V/m² where it is small.", "We haven't compared a gradient at Pt1 and Pt2 with measurement, so the known error doesn't cover it.", "Where the asymmetry is near 1, Vzz's sign and axis say little."]}, "run_times": {"this_property": ["r²SCAN single point with electric field gradients (8 atoms, 1,944 k-points): 31 s on 16 vCPUs (AMD EPYC).", "r²SCAN single point with electric field gradients on a coarser k-mesh as a check (8 atoms, 900 k-points): 1.8 min on 4 vCPUs (Intel Xeon).", "r²SCAN single point (8 atoms, 384 k-points): 20 s on 16 vCPUs (AMD EPYC).", "Together these used 21 vCPU-minutes."]}}